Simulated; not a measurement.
{"formula": "YFe4Si2", "space_group": "Pnnm", "property": "vacancy", "of": {"defect": "Y vacancy", "charge": 0}, "method": {"name": "r²SCAN supercell, relaxed in a fixed cell", "program": "dft", "known_error": "In 25 pure metals the vacancy's energy was 0.3 eV from the measured one on average and up to 1.1 eV off; no alloy or metallic compound was checked, and of magnetic compounds only two oxides, whose O vacancies were 0.3 and 0.9 eV too high."}, "notes": ["It is in a ferromagnetic supercell of 56 atoms that repeats every 10.0 Å.", "In the compound the chemical potential of Y is at most its element's, and wherever it is lower, the vacancy costs less by as much.", "The remaining notes are on the crystal's structure and ground state.", "r²SCAN puts the magnetic metals Cr, Fe and Co too low in energy beside many of their compounds, so one that has been made can seem unstable, most of all where that element is among its competing phases.", "r²SCAN can give a metal moments that are too large, or that the real one lacks, and can choose the wrong order."], "structure": {"cell": {"a": 6.528, "b": 7.627, "c": 4.002}, "sites": [["Y", "2a", 0, 0, 0], ["Fe", "4g", 0.1472, 0.3772, 0], ["Fe", "4g", 0.4434, 0.1518, 0], ["Si", "4g", 0.2451, 0.6845, 0]], "relaxed_in": "r²SCAN", "starting_structure": "a calculated one from the Materials Project"}, "values": {"formation_energy_with_its_atom_put_in_its_element_eV": 4.35, "the_same_with_no_atom_moved_eV": 4.6, "element_as": "hcp Y (space group P6_3/mmc, ferromagnetic in r²SCAN, unlike the real metal; the moments lower that metal by about 40 meV per Y atom)", "change_of_net_moment_muB": -0.2}, "ground_state": {"method": "r²SCAN", "program": "dft", "energy_above_hull_meV_per_atom": 31, "magnetic_order": "ferromagnetic", "kind_of_order_is_decided_in_this_method": false}, "notes_on_the_results": {"notes": ["Relaxing moves the nearest atoms: 6 Si by 0.05 to 0.19 Å inwards; 12 Fe by 0.01 Å inwards on average.", "A learned potential (PET-OMat) gave DFT its first guess, and found no other low minimum by pushing the atoms around this vacancy.", "The remaining notes are on the crystal's structure and ground state.", "The crystal's relaxation began in space group P4_2/mnm with 14 atoms in the primitive cell, and didn't keep that symmetry."]}, "run_times": {"this_property": ["The learned potential PET-OMat, relaxations of a supercell with a vacancy (55 atoms, 1 defect position): 29 s on 16 vCPUs (AMD EPYC).", "r²SCAN relaxation in a fixed cell, 2 runs (3×3×3 k-mesh, spin-polarised, 4 steps): 32 s (56 atoms) and 54 s (55 atoms) on 16 vCPUs.", "r²SCAN single point, 3 runs (spin-polarised): from 21 s (14 atoms, 864 k-points) to 2.3 min (55 atoms, 6×6×6 k-mesh) on 16 vCPUs (AMD EPYC), summing to 3.6 min.", "r²SCAN single point (14 atoms, 108 k-points, spin-polarised): 35 s on 4 vCPUs (AMD EPYC).", "Together these used 90 vCPU-minutes.", "Its runs, timed or not, include those on the perfect crystal, but not any shared ones behind its element's energy."]}}